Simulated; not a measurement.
{"formula": "K2NaAlF6", "space_group": "Fm-3m", "property": "band gap under pressure", "method": {"name": "r²SCAN, from cells of slightly less and more volume with the shape and atoms relaxed, at 0 K", "program": "dft", "known_error": "In our tests of r²SCAN on nine mostly stiff crystals without moments, the gap's dE/d ln V was on average 1.0 eV from the measured one and its dE/dP 7 meV per GPa, though a soft crystal's error per GPa can be many times that."}, "notes": ["The remaining notes are on the crystal's structure and ground state.", "The gap of a halide in r²SCAN is typically 25 to 35% too narrow, by our tests."], "values": {"gap_slope_with_pressure_meV_per_GPa": 133, "gap_slope_with_log_volume_eV": -7.21, "least_direct_gap_slope_with_log_volume_eV": -7.21, "hydrostatic_bulk_modulus_GPa": 54.3}, "structure": {"cell": {"a": 8.084}, "sites": [["K", "8c", 0.25, 0.25, 0.25], ["Na", "4a", 0, 0, 0], ["Al", "4b", 0.5, 0.5, 0.5], ["F", "24e", 0.2758, 0, 0]], "relaxed_in": "r²SCAN", "starting_structure": "a measured one from the Crystallography Open Database"}, "ground_state": {"method": "r²SCAN", "program": "dft", "energy_above_hull_meV_per_atom": 0, "band_gap_eV": 8.19, "magnetic_order": "none"}, "notes_on_the_results": {"notes": ["With 2% less and more volume (steps of 0.02 in ln V), and the shape and atoms relaxed, the pressure changes by +1.15 and −1.02 GPa, which is a bulk modulus of 54.3 GPa.", "The r²SCAN gap changes by +146 meV when squeezed and by −143 meV when stretched, so dE/d ln V is −7.21 eV and dE/dP is 132.6 meV per GPa.", "The gap stays direct, so the least direct gap has nearly the same slope."]}, "run_times": {"this_property": ["r²SCAN relaxation in a fixed cell, 3 runs (10 atoms, 7×7×7 k-mesh): from 5 s (1 step) to 19 s (3 steps) on 4 vCPUs, summing to 42 s.", "r²SCAN single point with band energies, 3 runs (10 atoms, 4×4×4 k-mesh, bands at 22 k-points): 8 s each on 4 vCPUs (AMD EPYC), summing to 24 s.", "Together these used 4.4 vCPU-minutes."]}}